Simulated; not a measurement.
{"formula": "NbP2", "space_group": "C2/m", "property": "plasma frequency and Fermi velocity", "method": {"name": "r²SCAN", "program": "The DFT code and BoltzTraP2 26.3.1", "known_error": "In our tests on 28 metals, its plasma frequencies missed the measured ones by 13% in the median and were mostly too high, most of all in the magnets Fe and FeSn, at 1.7 and 2.6 times the measured."}, "caution": "Some of these results are doubtful; see the notes after them.", "structure": {"cell": {"a": 8.873, "b": 3.294, "c": 7.558, "beta": 119.05}, "sites": [["Nb", "4i", 0.1598, 0, 0.2007], ["P", "4i", 0.1333, 0, 0.5265], ["P", "4i", 0.4032, 0, 0.0988]], "relaxed_in": "r²SCAN", "starting_structure": "a calculated one from the Materials Project"}, "values": {"plasma_frequency_eV": null, "rms_fermi_velocity_1e5_m_per_s": null, "resistivity_times_mean_free_path_1e-16_ohm_m2": null}, "ground_state": {"method": "r²SCAN", "program": "dft", "energy_above_hull_meV_per_atom": 0, "magnetic_order": "none"}, "notes_on_the_results": {"notes": ["BoltzTraP2 interpolated the bands from 1543 irreducible k-points. The sums over the Fermi surface are at 300 K, without spin–orbit coupling. The plasma frequency is Drude's, unscreened. All electrons are taken to have one mean free path λ, which isn't calculated. Correlations that make electrons heavier are left out. The figures below failed a check, so they are only a guide, and aren't given as values.", "The plasma frequency is 1.33 eV at 7° from the normal to the ab plane, 0.82 along b and 0.72 at 7° from a, with a root mean square of 0.99. The root-mean-square velocity is 3.95 × 10⁵ m/s.", "The resistivity times λ is 145 × 10⁻¹⁶ Ω m² at 6° from the normal to the ab plane, 267 along b and 323 at 6° from a, with a harmonic mean of 219.", "These figures aren't settled: between the two densest k-meshes that were used, the lowest, the middle and the highest plasma frequency differ by 0.07, 0.15 and 0.18 eV, and their root mean square by 14%.", "These figures fail our check of the slopes at some points, where the interpolated ones are about 7% too shallow."]}, "run_times": {"this_property": ["r²SCAN single point with band energies (6 atoms, 480 k-points, bands at 224 k-points): 19 s on 4 vCPUs (Intel Xeon).", "r²SCAN single point with band energies, 4 runs (6 atoms, 480 k-points): from 3 s (bands at 320 k-points) to 8 s (bands at 1,543 k-points) on 16 vCPUs (AMD EPYC), summing to 24 s.", "BoltzTraP2, band interpolation and Boltzmann transport, 3 runs (6 atoms, 3 bands): from 3 s (224 irreducible k-points) to 12 s (1,543 irreducible k-points) on 4 vCPUs (Intel Xeon), summing to 18 s.", "Together these used 8.9 vCPU-minutes."]}}